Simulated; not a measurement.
{"formula": "LaRu2GeAs", "space_group": "I4mm", "property": "band gap", "method": {"name": "HSE06, without phonons or spin–orbit coupling", "program": "dft", "known_error": "In our tests HSE06 closed several narrow gaps, of up to 0.3 eV, and an optical one of 0.75 eV. A zero can also be false where the real crystal has a lower symmetry."}, "values": {"band_gap_eV": 0.0}, "structure": {"cell": {"a": 4.259, "c": 10.324}, "sites": [["La", "2a", 0, 0, 0], ["Ru", "4b", 0, 0.5, 0.2472], ["Ge", "2a", 0, 0, 0.3626], ["As", "2a", 0, 0, 0.6337]], "relaxed_in": "r²SCAN", "starting_structure": "a calculated one from the Open Quantum Materials Database"}, "ground_state": {"method": "r²SCAN", "program": "dft", "energy_above_hull_meV_per_atom": 15, "band_gap_eV": 0.0, "magnetic_order": "none"}, "run_times": {"this_property": ["HSE06 single point with band energies (5 atoms, 147 k-points, bands at 6 k-points): 17 s on 16 vCPUs (AMD EPYC)."]}}